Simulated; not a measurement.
{"formula": "C4H17B11", "space_group": "P2_1/m", "property": "refractive index and optical absorption", "method": {"name": "r²SCAN+rVV10 by independent particles, moved to HSE06's gap, without excitons, local fields, phonons or spin–orbit coupling", "program": "dft", "known_error": "In our tests on three crystals of molecules or rare-gas atoms the refractive index was 6 to 9% too high, partly because their relaxed cells are denser than the measured ones."}, "notes": ["The onsets rest on HSE06's gap, which is too narrow in such crystals, and leave out excitons, which lower a real edge and so take back much of that error, or reverse it. In our two tests, that gap lay 0.3 and 0.4 eV above the measured edge of absorption.", "Coordinates of k are in the reciprocal axes of the conventional cell.", "The remaining notes are on the crystal's structure and ground state.", "In a crystal of molecules, the gap in r²SCAN+rVV10 was typically 35 to 45% narrower than by G₀W₀ in our tests."], "values": {"refractive_index_at_long_wavelengths": 1.8, "electronic_permittivity": 3.25, "refractive_index_at_589_nm": 1.84, "refractive_index_at_589_nm_by_polarisation": {"at 5° from a": 1.8, "along b": 1.84, "nearly perpendicular to the ab plane": 1.88}, "birefringence_at_long_wavelengths": 0.073, "birefringence_at_589_nm": 0.084, "abbe_number": 32, "onset_of_direct_absorption_at_1_per_μm_eV": 4.41, "onset_above_band_gap_eV": 0.07, "onset_of_direct_absorption_at_10_per_μm_eV": 4.72, "direct_absorption_at_589_nm_per_μm": 0, "efficiency_of_an_ideal_solar_cell_0.5_μm_thick_by_direct_absorption_percent": 0.0}, "structure": {"cell": {"a": 6.871, "b": 11.144, "c": 7.871, "beta": 115.11}, "sites": [["C", "4f", 0.1495, 0.1212, 0.2537], ["C", "4f", 0.2255, 0.1856, 0.4377], ["H", "2e", 0.013, 0.25, 0.8461], ["H", "2e", 0.513, 0.25, 0.1109], ["H", "2e", 0.608, 0.25, 0.5165], ["H", "4f", 0.0071, 0.6555, 0.8437], ["H", "4f", 0.0656, 0.6137, 0.4903], ["H", "4f", 0.2616, 0.1368, 0.1904], ["H", "4f", 0.137, 0.0253, 0.2719], ["H", "4f", 0.3016, 0.0298, 0.8947], ["H", "4f", 0.2805, 0.6181, 0.1188], ["H", "4f", 0.3782, 0.0049, 0.5698], ["B", "2e", 0.1527, 0.25, 0.7945], ["B", "2e", 0.4359, 0.25, 0.9437], ["B", "2e", 0.4918, 0.25, 0.5927], ["B", "4f", 0.1006, 0.1626, 0.5965], ["B", "4f", 0.312, 0.1195, 0.8176], ["B", "4f", 0.3546, 0.1027, 0.6168], ["B", "4f", 0.4449, 0.6722, 0.1834]], "relaxed_in": "r²SCAN+rVV10", "starting_structure": "a measured one from the Crystallography Open Database"}, "ground_state": {"method": "r²SCAN+rVV10", "program": "dft", "energy_above_hull_meV_per_atom": 67, "magnetic_order": "none"}, "notes_on_the_results": {"notes": ["Every transition is moved up by 0.76 eV, which makes the least direct gap 4.34 eV, as in HSE06. That is also its band gap.", "The transition across r²SCAN+rVV10's least direct gap, at a point near k = (0.07, 0, −0.08), is weak: its Kane energy 2|p|²/m is 0.14 eV, as a mean over polarisations. That is summed over the 2 transitions within about 0.03 eV of the lowest. The first transition at that point whose mean Kane energy is 1 eV or more lies 1.29 eV higher.", "Some polarisation reaches 1 per μm at 4.35 eV, and at 4.71 eV all of them do, a spread of 0.35 eV. The first polarisation lies along b and the last at 9° from c, 90° apart.", "Up to 11 eV, the mean ε₂, smoothed by 0.1 eV, has 5 peaks, of which the lowest in energy and the most prominent are 0.77 at 4.8 eV, 2.4 at 5.7 eV, 3.1 at 7.8 eV and 3.1 at 8.6 eV.", "The remaining notes are on the crystal's structure and ground state.", "Its volume ends 9% smaller than in the measured structure from which it began. The calculation leaves out thermal and zero-point expansion."]}, "run_times": {"this_property": ["HSE06 single point with band energies (64 atoms, 12 k-points, bands at 7 k-points): 17 s on 16 vCPUs (AMD EPYC).", "r²SCAN+rVV10 single point with independent-particle optics (64 atoms, 32 k-points, 208 bands, k·p interpolation between the k-points): 47 s on 16 vCPUs (AMD EPYC).", "r²SCAN+rVV10 single point with independent-particle optics (64 atoms, 32 k-points, 1 k-point for the optics, 92 empty bands): 24 s on 16 vCPUs (AMD EPYC).", "Together these used 23 vCPU-minutes."]}}